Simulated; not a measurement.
{"formula": "Ac2H4Te", "space_group": "R-3m", "property": "relaxed structure and formation energy", "method": {"name": "r²SCAN", "program": "dft", "known_error": "On compounds other than oxides and halides in our tests, it missed measured formation enthalpies by 0.06 eV per atom and volumes by 1.6% on average."}, "notes": ["The values with spin–orbit coupling rest on a further run, with no atom moved. All the others leave it out.", "The hull is built from a list of measured and predicted phases of these elements, in the same method. Most of those were relaxed by a learned potential and then loosely by DFT, which in a few left the potential's cell as it was.", "The formation energy leaves out zero-point energy, which matters with so much hydrogen.", "A label such as H1 counts that element's sites, in the structure's order.", "The formation energy is relative to fcc Ac, H₂ molecules and trigonal Te.", "Our list of phases has no other structure of this formula, so none was compared.", "Actinium has no stable isotope, so this crystal is radioactive.", "The gap in r²SCAN is typically 20 to 30% too narrow, by our tests.", "With spin–orbit coupling a gap in r²SCAN is usually too narrow, so it needn't be nearer the real one than the gap without."], "structure": {"cell": {"a": 4.3, "c": 24.753}, "sites": [["Ac", "6c", 0, 0, 0.2392], ["H", "6c", 0, 0, 0.1367], ["H", "6c", 0, 0, 0.4354], ["Te", "3a", 0, 0, 0]], "relaxed_in": "r²SCAN", "before_relaxation": {"source": "a calculated one from the Alexandria database", "space_group": "R-3m", "cell": {"a": 4.28, "c": 24.597}, "sites": [["Ac", "6c", 0, 0, 0.2392], ["H", "6c", 0, 0, 0.1362], ["H", "6c", 0, 0, 0.4355], ["Te", "3a", 0, 0, 0]]}}, "values": {"formation_energy_eV_per_atom": -1.035, "energy_above_hull_meV_per_atom": 0, "cohesive_energy_eV_per_atom": 3.7, "band_gap_eV": 2.76, "gap_is_direct": false, "least_direct_gap_eV": 3.09, "density_g_per_cm3": 7.36, "volume_Å3_per_atom": 18.87, "magnetic_order": "none", "formation_energy_with_spin_orbit_eV_per_atom": -1.032, "band_gap_with_spin_orbit_eV": 2.62, "least_direct_gap_with_spin_orbit_eV": 2.83, "dimensions_of_bonding": 3, "is_polar": false, "nearest_neighbours_Å": {"Ac–H": 2.49, "H–Te": 3.38}, "neighbours": {"Ac": "7 H (3 at 2.49, 1 at 2.54 and 3 at 2.70 Å) and 3 Te at 3.40 Å", "H1": "4 Ac (1 at 2.54 and 3 at 2.70 Å)", "H2": "3 Ac at 2.49 Å", "Te": "2 H at 3.38 Å and 6 Ac at 3.40 Å"}, "lowest_mixture_of_other_formulas": [{"formula": "AcH3", "space_group": "Fm-3m", "share_of_atoms": 0.571, "formation_energy_eV_per_atom": -0.675, "structure_is_from": "the Materials Project"}, {"formula": "AcHTe", "space_group": "P-6m2", "share_of_atoms": 0.429, "formation_energy_eV_per_atom": -1.492, "structure_is_from": "Alexandria"}], "energy_above_that_mixture_meV_per_atom": -10}, "notes_on_the_results": {"notes": ["DFT reaches this structure both by itself and after a learned potential has taken the relaxation's first steps. No distortion of lower symmetry was looked for, except any that an order of spins or orbitals brings, so the crystal may be unstable against one.", "Through its 7 H and 3 Te, Ac shares faces with 6 Ac, edges with 6 Ac, and corners with 3 Ac.", "No moments survive from a start with parallel spins.", "The band gap is indirect, from a point near k = (0, 0.07, 1.45) to a point near k = (0.32, 0.34, 1.02). The least direct gap lies at Γ. Here k is in the reciprocal axes of the conventional cell."]}, "run_times": {"relaxation_and_ground_state": ["The learned potential PET-MAD, first guess at the structure, which DFT may not use (7 atoms): 10 s on 4 vCPUs (AMD EPYC).", "r²SCAN single point, 4 runs (7 atoms): from 4 s (49 k-points) to 12 s (81 k-points, spin-polarised) on 4 vCPUs (AMD EPYC), summing to 31 s.", "r²SCAN relaxation, 2 runs (7 atoms, 6 steps): 12 s (49 k-points) and 15 s (81 k-points) on 4 vCPUs (AMD EPYC).", "r²SCAN single point with band energies, 4 runs (7 atoms, 81 k-points): from 5 s (bands at 37 k-points) to 7 s (bands at 52 k-points) on 4 vCPUs (AMD EPYC), summing to 23 s.", "r²SCAN+SOC single point with band energies (7 atoms, 49 k-points, bands at 12 k-points): 19 s on 4 vCPUs (AMD EPYC).", "r²SCAN+SOC single point with band energies (7 atoms, 49 k-points, with a search for the band edges over many further k-points): 42 s on 16 vCPUs (AMD EPYC).", "Together these used 19 vCPU-minutes."]}}